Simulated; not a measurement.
{"formula": "Cs2Li3GaO4", "space_group": "Ibam", "property": "large polarons", "method": {"name": "r²SCAN, by Fröhlich's model and Feynman's solution of it, from the band masses, the Born charges and the vibrations at Γ", "program": "dft", "known_error": "In our tests on six simple semiconductors and halides, the electrons' coupling lay within 20% of the value that follows from measurements in five (listed by Devreese, arXiv:cond-mat/0004497) and was half of it in CuCl (whose measured phonon we took from memory), and holes, edges of d or f bands and compounds of Pb, Bi or Po weren't tested."}, "notes": ["Masses are in electron masses, at the polar phonons' energy from each band edge, and α is the Fröhlich coupling. The model leaves out short-range forces, which can trap a carrier whatever its α.", "Here k is in the reciprocal vectors of the cell that is given.", "The remaining notes are on the crystal's structure and ground state.", "The gap in r²SCAN is typically 20 to 30% too narrow, by our tests."], "values": {"electron_frohlich_coupling": 3.22, "electron_polaron_binding_meV": 124, "electron_polaron_mass_m_e": 0.9, "hole_frohlich_coupling": null, "hole_polaron_binding_meV": null, "hole_polaron_mass_m_e": null, "mean_longitudinal_polar_phonon_meV": 37}, "structure": {"cell": {"a": 5.021, "b": 9.987, "c": 11.854}, "sites": [["Cs", "8j", 0.2394, 0.1276, 0], ["Li", "4a", 0, 0, 0.25], ["Li", "8g", 0, 0.2404, 0.25], ["Ga", "4b", 0.5, 0, 0.25], ["O", "16k", 0.2329, 0.3822, 0.1765]], "relaxed_in": "r²SCAN", "starting_structure": "a calculated one from the Materials Project"}, "ground_state": {"method": "r²SCAN", "program": "dft", "energy_above_hull_meV_per_atom": 0, "magnetic_order": "none"}, "notes_on_the_results": {"notes": ["ε∞ is 3.22 and ε₀ is 11.8, and 1/ε∞ − 1/ε₀, as a mean over directions, is 0.226. The longitudinal polar modes that screen most lie between 10 and 80 meV. One mean stands for them only roughly.", "Electrons, at Γ: the conductivity mass is 0.45, and α uses ⟨√m⟩² = 0.46. Summed over the polar modes, α is 3.22, and with a mean phonon of 37 meV the length √(ħ/2mω) is 15.1 Å. The polaron is bound by 124 meV, and its mass is 0.90.", "Holes, at a point near k = (0.36, 0.3, 0): the conductivity mass is 2.6, and α uses ⟨√m⟩² = 2.6. Summed over the polar modes, α is 7.73, and with a mean phonon of 37 meV the length √(ħ/2mω) is 6.3 Å. The polaron is bound by 340 meV, and its mass is 74. The polaron's binding and mass are unsure, since so strongly coupled a carrier may well trap itself and hop, which a large polaron's model doesn't describe. None of these numbers for the holes counts as a value, since in r²SCAN another valley at Γ, or a flat stretch of the band, lies within 0.05 eV of their edge, and the model leaves that out."]}, "run_times": {"this_property": ["r²SCAN DFPT Γ-point phonons, permittivity and Born charges with their ground state (20 atoms, 45 k-points, further k-points of its own for the field's response): 37 s on 16 vCPUs (AMD EPYC).", "r²SCAN single point with band energies, 2 runs (20 atoms, 45 k-points): 9 s (bands at 56 k-points) and 12 s (bands at 196 k-points) on 16 vCPUs (AMD EPYC).", "r²SCAN single point with band energies, 4 runs (20 atoms, 45 k-points): from 9 s (bands at 4 k-points) to 13 s (bands at 8 k-points) on 4 vCPUs (AMD EPYC), summing to 43 s.", "Together these used 18 vCPU-minutes."]}}